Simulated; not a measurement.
{"formula": "SrAgCrTe3", "space_group": "P2_1/m", "property": "magnetic ordering temperature, exchange couplings and magnons", "method": {"name": "r²SCAN+rVV10 fit to collinear orders' energies, with a classical Monte Carlo", "program": "The DFT code and UppASD 6.0.2", "known_error": "On insulators in our tests, it came within a quarter of the measured ordering temperature for 8 of 17, and was mostly too high."}, "notes": ["The couplings are from the energies of collinear orders, with the relaxed crystal held. 15 runs were made, in cells of up to 24 atoms. The k-meshes have 30 to 60 points.", "The magnons are from linear spin-wave theory without anisotropy.", "The Curie–Weiss temperature is much rougher than an ordering temperature, and can have the wrong sign where couplings compete.", "A coupling's neighbours are the number of such pairs that an atom of its first site has, on average.", "With the same couplings, quantum spins S would have mean-field and Curie–Weiss temperatures (S + 1)/S times as large as these classical ones.", "For Cr, Mn, Fe and Ni, r²SCAN's couplings are about 1.2 to 2.2 times too strong (judging by Alaei et al., arXiv:2504.15764). Classical spins order too low, which partly hides that in the temperature.", "The values leave out spin–orbit coupling.", "The remaining notes are on the crystal's structure and ground state.", "The ground state's band edges weren't searched for again with spin–orbit coupling, so its gap with that may be too wide. The ground state's two gaps alone don't show whether spin–orbit coupling has inverted the bands.", "r²SCAN+rVV10 can choose the wrong magnetic order, or give one to a crystal that really has none."], "caution": "Some of these results are doubtful; see the notes after them.", "values": {"neel_temperature_K": 123, "mean_field_temperature_K": 329, "curie_weiss_temperature_K": 304, "model_keeps_the_order": true, "magnon_bandwidth_meV": 90, "fastest_magnon_speed_km_per_s": 5.9, "slowest_magnon_speed_km_per_s": 1.4, "mean_spins_with_what_they_induce_μB": {"Cr": 3.0}, "chief_couplings": [{"pair": "Cr–Cr", "distance_Å": 4.12, "neighbours": 2, "spins": "parallel", "J_meV": 17.2}, {"pair": "Cr–Cr", "distance_Å": 4.26, "neighbours": 2, "spins": "parallel", "J_meV": 23.7}, {"pair": "Cr–Cr", "distance_Å": 7.09, "neighbours": 2, "spins": "opposed", "J_meV": -0.7}, {"pair": "Cr–Cr", "distance_Å": 7.76, "neighbours": 2, "spins": "opposed", "J_meV": -0.9}]}, "structure": {"cell": {"a": 8.155, "b": 4.256, "c": 9.749, "beta": 105}, "sites": [["Ag", "2e", 0.0765, 0.25, 0.0884], ["Sr", "2e", 0.2099, 0.25, 0.7708], ["Cr", "2e", 0.672, 0.25, 0.6532], ["Te", "2e", 0.1108, 0.25, 0.3801], ["Te", "2e", 0.5544, 0.25, 0.3642], ["Te", "2e", 0.7111, 0.25, 0.9537]], "relaxed_in": "r²SCAN+rVV10", "starting_structure": "a calculated one from the Open Quantum Materials Database"}, "ground_state": {"method": "r²SCAN+rVV10", "program": "dft", "energy_above_hull_meV_per_atom": 54, "magnetic_order": "antiferromagnetic"}, "notes_on_the_results": {"notes": ["They are fitted to E = −Σ J e·e over pairs of unit vectors, so a positive J favours parallel spins. There are 6 couplings, out to 8.2 Å, which take in those of longer bonds. Of the couplings, 2 are too small to tell from none, and taken as none. The fit has no separate term for one bond within that reach, at 7.29 Å, so its coupling is either missing or taken in by others. The fit misses the energies by 0.99 meV per spin, where those energies span 67 meV per spin. So large a misfit could hide weak couplings that matter, so the results are rough.", "All of one atom's couplings add up to: Cr +85.0 meV. In such a sum each counts as positive where it favours this order. In the model, parallel spins lie 3.2 meV per spin above this order, with the structure held.", "In the model this order is stable against every small turn, so no spiral, canting or other order lies lower.", "The remaining notes are on the crystal's structure and ground state.", "Calculated moments can open a gap as narrow as this crystal's in one that is really a metal, as r²SCAN's do in TaSe₂, though a real gap may also be wider."]}, "run_times": {"this_property": ["r²SCAN+rVV10 single point, 15 runs (spin-polarised): from 12 s to 29 s (both of those: 24 atoms, 30 k-points) on 16 vCPUs, summing to 4.9 min.", "UppASD, classical Heisenberg Monte Carlo temperature scan with the model's ground state and spin waves (4 spins and 16 couplings per cell, supercells of some thousands of spins): 24 s on 16 vCPUs (AMD EPYC).", "Together these used 85 vCPU-minutes."]}}